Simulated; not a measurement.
{"formula": "Ag2MnInS4", "space_group": "I-4", "property": "magnetocrystalline anisotropy and orbital moments", "method": {"name": "r²SCAN with spin–orbit coupling, in the projected form, by second variation, summed by tetrahedra", "program": "dft", "known_error": "On 20 ferromagnetic metals in our tests, given their measured structures and orders, it had the measured easy direction for 16 and the anisotropy constant within a factor of two for 10, but another order can reverse its sign. r²SCAN has no unique form for spins that can tilt. On 60 random magnets with small cells, in the DFT code but with smearing, older PAW data and coarser k-meshes, the spin–orbit part in its multicollinear form, which we trust less, differed from the projected form's by a median of 21%, and had the other sign for 6. In the projected form, second variation came within 10% of self-consistent runs for 56 of the 58 of those that had both."}, "notes": ["The anisotropy is for 0 K, and includes the dipolar energy. We haven't tested the orbital moments against measurements.", "An element's sites are numbered as they come in the structure.", "The remaining notes are on the crystal's structure and ground state.", "Without a U, r²SCAN can turn an insulating sulfide or selenide with moments into a metal, as r²SCAN did GaV₄S₈ in our tests, though most such metals had no gap in HSE06 either.", "r²SCAN can give a metal moments that are too large, or that the real one lacks, and can choose the wrong order."], "caution": "The crystal's structure or ground state is in some doubt; see the notes after the results.", "values": {"anisotropy_constant_MJ_per_m3": -0.14, "anisotropy_energy_meV_per_magnetic_atom": -0.16, "easy_plane_at_right_angles_to": "c", "direction_is_clear_of_the_k_point_error": true, "field_that_turns_it_out_of_the_plane_T": 1.4, "spin_magnetisation_T": 0.25, "orbital_moments_μB": {"spins along c": {"Ag1": 0.016, "Ag2": 0.019, "Mn": -0.003, "S": -0.003}, "spins along a": {"Ag1": 0.015, "Ag2": 0.014, "Mn": -0.004, "S": -0.003}}}, "structure": {"cell": {"a": 5.762, "c": 11.118}, "sites": [["Ag", "2a", 0, 0, 0], ["Ag", "2c", 0, 0.5, 0.25], ["Mn", "2b", 0, 0, 0.5], ["In", "2d", 0, 0.5, 0.75], ["S", "8g", 0.2327, 0.2394, 0.6201]], "relaxed_in": "r²SCAN", "starting_structure": "a calculated one from the Alexandria database"}, "ground_state": {"method": "r²SCAN", "program": "dft", "energy_above_hull_meV_per_atom": 45, "magnetic_order": "ferromagnetic"}, "notes_on_the_results": {"notes": ["Spin–orbit coupling is added to the collinear state by second variation. In r²SCAN the spin moments within atomic spheres are Ag1 −0.06, Ag2 −0.07, Mn 3.87, S −0.06 μB.", "The spins lie in the plane at right angles to c. Along c they cost 0.163 meV per magnetic atom more, so K = −0.142 MJ/m³, to within about 0.051 from the k-points and how they are summed.", "In meV per magnetic atom, the energy along a less that along c is made of −0.101 from spin–orbit coupling in second variation with smearing, −0.059 from removing the smearing and −0.003 from the dipolar fields between the atoms (without a sample's shape). Half the change in each element's spin–orbit energy is Ag −0.073, Mn −0.041, In −0.015, S +0.031. That splits what two elements cause together equally between them, and would add up to the first part if second order were exact. The shares leave out what removing the smearing adds, so they are at best a rough guide to which element causes the anisotropy.", "Orbital moments are means over a site's atoms, projected on orthogonalised (Löwdin) atomic orbitals, in second variation, and positive where parallel to the atom's spin.", "As a magnet it has no easy axis, and so no magnetic hardness.", "The dipolar part is summed over the spin density of the run without spin–orbit coupling. It leaves out each atom's field on itself, taking an atom to be all the points that lie nearest to it.", "In its projected form, r²SCAN sees the spin density only along the direction that is being tested, so a tilt of the spins away from that direction has no exchange field.", "The finest k-mesh has 1,960 points. The directions' energies are summed on it by tetrahedra, which have no smearing but converge more slowly with the k-mesh. The density, the spin and orbital moments and the elements' shares have a Gaussian smearing of 0.1 eV. The PAW data and the cutoff, of 528 eV, are the defaults of the DFT code.", "The remaining notes are on the crystal's structure and ground state.", "The Mn ions lie on a symmetry axis and, by a rough count from the net moment, may have their d level partly filled. Uniform strains that split it led to no clearly lower state, but no run started from a Jahn–Teller distortion that alternates from ion to ion. So r²SCAN could have missed a gap that needs such a distortion, or an order of the orbitals or charges."]}, "run_times": {"this_property": ["r²SCAN single point (8 atoms, 245 k-points, spin-polarised): 21 s on 4 vCPUs (Intel Xeon).", "NumPy and SciPy, dipolar sum over the spin density: 4 s on 4 vCPUs (Intel Xeon).", "r²SCAN single point with force-theorem magnetic anisotropy, continued from the converged state (8 atoms, 245 k-points, 1,960-point k-mesh for the non-self-consistent bands, spin-polarised): 2.9 min on 4 vCPUs (Intel Xeon).", "Together these used 13 vCPU-minutes."]}}